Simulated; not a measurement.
{"formula": "Ta3V(PO4)6", "space_group": "P1", "property": "refractive index and optical absorption", "method": {"name": "r²SCAN+U by independent particles, moved to HSE06's gap, without excitons, local fields, phonons or spin–orbit coupling", "program": "dft", "known_error": "We have no test on magnets, and in our tests on 54 other crystals with direct gaps over 1.2 eV, it missed the refractive index measured below the gap by 3% on average."}, "notes": ["In a magnet one shift for all transitions is crude, and those within an ion's own shell, which colour many such crystals, are missing.", "The onsets share the error of HSE06's gap. In our tests on seven magnetic oxides of Ti or V, HSE06's gap was 0.9 to 2.2 eV wider than the measured one.", "Coordinates of k are in the reciprocal axes of the conventional cell.", "The remaining notes are on the crystal's structure and ground state.", "In our tests on oxides, the gap in r²SCAN with a U missed measured ones by 0.5 eV on average, and was about as often too wide as too narrow.", "r²SCAN+U can choose the wrong magnetic order, or give one to a crystal that really has none.", "With a U, an order of the d orbitals can distort a crystal far more than it really does."], "caution": "The crystal's structure or ground state is in some doubt; see the notes after the results.", "structure": {"cell": {"a": 8.638, "b": 8.641, "c": 8.936, "alpha": 61.14, "beta": 61.14, "gamma": 60.02}, "sites": [["Ta", "1a", 0, 0, 0], ["Ta", "1a", 0.2139, 0.2167, 0.3543], ["Ta", "1a", 0.7155, 0.7182, 0.8493], ["V", "1a", 0.5013, 0.5, 0.4969], ["P", "1a", 0.1117, 0.3924, 0.6738], ["P", "1a", 0.3251, 0.8847, 0.1815], ["P", "1a", 0.3905, 0.8224, 0.6748], ["P", "1a", 0.6085, 0.3269, 0.1808], ["P", "1a", 0.8204, 0.1133, 0.6739], ["P", "1a", 0.8835, 0.6086, 0.1829], ["O", "1a", 0.0001, 0.1242, 0.51], ["O", "1a", 0.0579, 0.4272, 0.2065], ["O", "1a", 0.0667, 0.2273, 0.8425], ["O", "1a", 0.1171, 0.3671, 0.5117], ["O", "1a", 0.1422, 0.9412, 0.1472], ["O", "1a", 0.2292, 0.8598, 0.8469], ["O", "1a", 0.2896, 0.4022, 0.6505], ["O", "1a", 0.3091, 0.0555, 0.2109], ["O", "1a", 0.3445, 0.7108, 0.3404], ["O", "1a", 0.36, 0.0065, 0.5155], ["O", "1a", 0.3991, 0.6609, 0.6483], ["O", "1a", 0.4249, 0.3091, 0.2116], ["O", "1a", 0.4903, 0.8617, 0.0071], ["O", "1a", 0.5723, 0.7864, 0.6998], ["O", "1a", 0.6077, 0.3447, 0.3392], ["O", "1a", 0.6375, 0.4941, 0.0081], ["O", "1a", 0.6531, 0.2888, 0.6557], ["O", "1a", 0.7141, 0.5992, 0.3466], ["O", "1a", 0.7698, 0.1455, 0.144], ["O", "1a", 0.7862, 0.9409, 0.7003], ["O", "1a", 0.8548, 0.6413, 0.0113], ["O", "1a", 0.8649, 0.0646, 0.8421], ["O", "1a", 0.9374, 0.7718, 0.1469], ["O", "1a", 0.9403, 0.5721, 0.703]], "relaxed_in": "r²SCAN+U (U = 1 eV on V)", "starting_structure": "a guess, made by putting other elements into another crystal's structure, and relaxing or resizing it with learned potentials"}, "values": {"refractive_index_at_long_wavelengths": 1.7, "electronic_permittivity": 2.9, "refractive_index_at_589_nm": 1.73, "refractive_index_at_589_nm_by_polarisation": {"at 45° from c": 1.72, "at 32° from b": 1.73, "at 3° from a": 1.74}, "birefringence_at_long_wavelengths": 0.01, "birefringence_at_589_nm": 0.011, "abbe_number": 37, "onset_of_direct_absorption_at_1_per_μm_eV": 3.97, "onset_above_band_gap_eV": 0.57, "onset_of_direct_absorption_at_10_per_μm_eV": 6.02, "direct_absorption_at_589_nm_per_μm": 0, "efficiency_of_an_ideal_solar_cell_0.5_μm_thick_by_direct_absorption_percent": 0.1}, "ground_state": {"method": "r²SCAN+U", "program": "dft", "energy_above_hull_meV_per_atom": 0, "magnetic_order": "ferromagnetic", "kind_of_order_is_decided_in_this_method": false}, "notes_on_the_results": {"notes": ["Every transition is moved up by 1.62 eV, which makes the least direct gap 3.41 eV, as in HSE06. That is also its band gap, to within 0.02 eV.", "The transition across r²SCAN+U's least direct gap, at a point near k = (0, 0.3, 0), is forbidden or nearly so: its Kane energy 2|p|²/m is under 0.01 eV. No transition at that point up to 3.0 eV higher has a mean Kane energy of 1 eV.", "Direct absorption that is under 1 per μm, but can still matter in a thick piece, begins at the least direct gap of 3.41 eV.", "The polarisations' onsets lie close together: their spread, from where one reaches 1 per μm to where all do, is 0.03 eV.", "Up to 10 eV, the mean ε₂, smoothed, has peaks of 0.26 at 4.3 eV and 3.5 at 7.0 eV.", "The remaining notes are on the crystal's structure and ground state.", "The crystal's structure is within 0.1 Å of space group R3.", "The crystal's relaxation began in space group R3 with 34 atoms in the primitive cell, and didn't keep that symmetry.", "The magnetic order is undecided, since the lowest states are too close to rank with confidence. The spins lie 8.6 Å or more apart and hardly couple, so they would be paramagnetic at all but the lowest temperatures."]}, "run_times": {"this_property": ["HSE06 single point with band energies (34 atoms, 3×3×3 k-mesh, bands at 10 k-points, spin-polarised): 5.8 min on 32 vCPUs (AMD EPYC).", "r²SCAN+U single point with independent-particle optics, 2 runs (34 atoms, 120 k-points, spin-polarised): 5.0 min (1 k-point for the optics, 69 empty bands) and 1.9 h (122 empty bands) on 16 vCPUs (AMD EPYC).", "Together these used 35 vCPU-hours."]}}